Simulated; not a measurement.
{"formula": "YPSe4", "space_group": "P2_1/c", "property": "relaxed structure and formation energy", "method": {"name": "r²SCAN+rVV10", "program": "dft", "known_error": "On layered crystals in our tests, it missed measured formation enthalpies by 0.08 eV per atom and volumes by 1.9% on average. Its competing phases and elements may have used any of our builds. Put on one zero, their energies agreed within 0.13 meV per atom in nine of ten, but about one magnetic run in fifty ended in another state."}, "notes": ["A learned potential took the relaxation's first steps, and DFT finished it. No distortion of lower symmetry was looked for, except any that an order of spins or orbitals brings, so the crystal may be unstable against one.", "The hull is built from a list of measured and predicted phases of these elements, in the same method. Most of those were relaxed by a learned potential and then loosely by DFT, which in a few left the potential's cell as it was.", "In our tests the cohesive energies of 22 transition metals missed by 0.4 eV per atom on average, and a compound carries its elements' errors in proportion.", "A label such as Se1 counts that element's sites, in the structure's order.", "The formation energy is relative to hcp Y (ferromagnetic in r²SCAN+rVV10, unlike the real metal; the moments lower that metal by about 40 meV per Y atom), black P (measured enthalpies usually start from red P or else from white P, which lies higher) and trigonal Se.", "The gap in r²SCAN+rVV10 is typically 20 to 30% too narrow, by our tests."], "values": {"formation_energy_eV_per_atom": -0.992, "energy_above_hull_meV_per_atom": 0, "cohesive_energy_eV_per_atom": 4.11, "band_gap_eV": 1.5, "gap_is_direct": true, "least_direct_gap_eV": 1.5, "density_g_per_cm3": 4.45, "volume_Å3_per_atom": 27.07, "magnetic_order": "none", "dimensions_of_bonding": 2, "is_polar": false, "nearest_neighbours_Å": {"P–Se": 2.16, "Y–Se": 2.86}, "neighbours": {"Y": "7 Se at 2.86 to 3.02 Å", "P": "4 Se (1 at 2.16, 2 at 2.22 and 1 at 2.23 Å)", "Se1": "1 P at 2.23 Å and 2 Y at 2.95 and 3.02 Å", "Se2": "1 P at 2.22 Å and 2 Y at 2.95 and 2.96 Å", "Se3": "1 P at 2.22 Å and 2 Y at 2.94 and 2.97 Å", "Se4": "1 P at 2.16 Å and 1 Y at 2.86 Å"}, "lowest_mixture_of_other_formulas": [{"formula": "Y8Se15", "space_group": "Amm2", "share_of_atoms": 0.479, "formation_energy_eV_per_atom": -1.936, "structure_is_by_analogy": true}, {"formula": "P2Se3", "space_group": "P2_1/c", "share_of_atoms": 0.286, "formation_energy_eV_per_atom": -0.069, "structure_is_by_analogy": true}, {"formula": "P2Se7", "space_group": "P-1", "share_of_atoms": 0.234, "formation_energy_eV_per_atom": -0.041, "structure_is_by_analogy": true}], "energy_above_that_mixture_meV_per_atom": -35}, "structure": {"cell": {"a": 8.605, "b": 6.787, "c": 13.19, "beta": 122.5}, "sites": [["Y", "4e", 0.0602, 0.1738, 0.1663], ["P", "4e", 0.2044, 0.227, 0.4665], ["Se", "4e", 0.0903, 0.7383, 0.5917], ["Se", "4e", 0.2442, 0.5515, 0.8943], ["Se", "4e", 0.2607, 0.0494, 0.8676], ["Se", "4e", 0.3817, 0.2513, 0.66]], "relaxed_in": "r²SCAN+rVV10", "before_relaxation": {"source": "a guess, made by putting other elements into another crystal's structure, and relaxing or resizing it with learned potentials", "space_group": "P2_1/c", "cell": {"a": 9.012, "b": 6.864, "c": 13.315, "beta": 121.19}, "sites": [["Y", "4e", 0.0563, 0.1837, 0.165], ["P", "4e", 0.1926, 0.2335, 0.4625], ["Se", "4e", 0.084, 0.7312, 0.5894], ["Se", "4e", 0.2295, 0.5389, 0.8879], ["Se", "4e", 0.2462, 0.0415, 0.8662], ["Se", "4e", 0.3601, 0.2498, 0.6511]]}}, "notes_on_the_results": {"notes": ["Through its 7 Se, Y shares edges with 3 Y and 3 P, and a corner with 1 P. Through its 4 Se, P shares edges with 3 Y, and a corner with 1 Y.", "The strongest bonds, judged by their lengths, form layers, and the shortest contact between those is Se–Se at 3.76 Å.", "Another structure of this formula, one from OQMD in space group P-1, lies 4 meV per atom above the crystal, which counts as a tie, and has nearly the same volume.", "No moments survive from a start with parallel spins.", "The band gap is direct, at Γ."]}, "run_times": {"relaxation_and_ground_state": ["The learned potential PET-MAD, first guess at the structure, which DFT may not use (24 atoms): 12 s on 4 vCPUs (AMD EPYC).", "r²SCAN+rVV10 single point (24 atoms, 18 k-points, spin-polarised): 19 s on 16 vCPUs (AMD EPYC).", "r²SCAN+rVV10 relaxation, 2 runs (24 atoms): 19 s (60 k-points, 2 steps) and 33 s (18 k-points, 9 steps) on 16 vCPUs (AMD EPYC).", "r²SCAN+rVV10 single point with band energies, 2 runs (24 atoms, 18 k-points): 9 s (bands at 5 k-points) and 17 s (bands at 44 k-points) on 16 vCPUs (AMD EPYC).", "Together these used 27 vCPU-minutes."]}}